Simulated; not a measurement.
{"material": "amorphous Ga₆₃Zn₃₂Sn₅ oxide", "nominal_atomic_percent": {"Ga": 26.64, "O": 57.72, "Sn": 2.11, "Zn": 13.53}, "how_its_cells_were_made": "The learned potential PET-MAD-S 1.6 cooled 6 melts of about 97 atoms (starting temperature 2800 to 3100 K) at 61 to 69 K/ps, with its pressure corrected to DFT's, to 45% of their starting temperature, and then to 300 K in a few ps. VASP, in r²SCAN+rVV10 without spin, then relaxed each glass's atoms and volume at 0 K. Springs kept the hot anions from pairing. So fast a quench leaves more disorder than a real glass has, and the composition may really crystallise or unmix.", "cell": "Number 1 of 6. One cell's values scatter about the glass's.", "atoms_in_the_cell": {"Ga": 26, "O": 56, "Sn": 2, "Zn": 13}, "structure": {"method": "A learned potential's quench, last relaxed in r²SCAN+rVV10 by our DFT code.", "cubic_cell_side_angstrom": 10.517, "positions_angstrom": {"Ga": [[3.57, 2.61, 6.66], [8.11, 3.48, 6.66], [1.55, 9.55, 5.86], [6.99, 6.07, 0.2], [9.0, 6.86, 8.44], [1.43, 8.22, 1.21], [9.49, 6.23, 1.31], [6.47, 6.2, 6.51], [1.73, 7.38, 8.35], [2.85, 8.5, 3.59], [6.85, 5.58, 3.35], [6.18, 0.58, 6.69], [1.38, 1.79, 9.05], [7.81, 0.29, 2.63], [6.88, 8.51, 4.32], [2.68, 2.85, 3.86], [9.39, 4.41, 4.06], [1.58, 3.7, 0.92], [10.51, 1.67, 2.82], [4.73, 6.66, 9.01], [6.48, 0.89, 10.45], [4.67, 0.33, 4.08], [10.02, 8.8, 3.52], [7.65, 3.18, 1.55], [4.2, 8.6, 6.28], [1.51, 5.68, 2.96]], "O": [[9.58, 0.09, 3.1], [2.63, 0.76, 9.89], [9.15, 2.97, 2.89], [1.03, 8.46, 4.45], [3.54, 7.36, 4.98], [1.95, 1.99, 7.28], [1.83, 5.74, 7.34], [3.01, 6.53, 9.49], [8.06, 2.84, 8.56], [6.61, 4.5, 7.15], [4.72, 1.48, 5.75], [3.79, 1.68, 2.89], [7.68, 4.45, 4.84], [4.59, 9.09, 2.98], [8.27, 4.55, 0.47], [5.79, 5.25, 9.63], [2.55, 4.19, 2.64], [6.37, 0.99, 3.49], [10.24, 8.08, 7.84], [5.72, 1.39, 8.51], [7.91, 1.39, 1.17], [6.22, 3.88, 2.68], [3.26, 3.7, 0.19], [6.19, 6.6, 1.81], [1.13, 1.96, 4.23], [10.24, 7.87, 1.93], [6.37, 6.76, 4.72], [7.74, 10.2, 7.25], [9.83, 3.43, 5.92], [7.26, 9.03, 2.5], [10.33, 0.85, 9.09], [2.03, 9.66, 2.13], [7.31, 1.96, 6.0], [3.23, 3.86, 5.32], [8.64, 5.79, 2.88], [4.12, 3.7, 8.02], [5.82, 7.78, 10.03], [8.67, 8.48, 4.74], [2.45, 8.7, 7.26], [9.46, 5.2, 7.91], [0.54, 5.24, 1.36], [1.11, 8.23, 9.96], [0.46, 5.32, 4.42], [3.16, 9.95, 4.98], [7.62, 10.1, 9.87], [4.79, 6.77, 7.16], [5.03, 10.35, 0.49], [7.47, 7.35, 7.55], [0.87, 3.54, 9.58], [8.61, 6.95, 10.29], [2.46, 7.1, 2.32], [5.77, 9.56, 5.32], [5.0, 9.56, 7.72], [6.03, 2.74, 0.23], [0.1, 10.49, 6.28], [1.07, 1.98, 1.4]], "Sn": [[5.96, 3.4, 8.79], [5.61, 8.61, 1.37]], "Zn": [[6.61, 2.7, 4.38], [2.74, 0.74, 1.34], [0.39, 1.83, 6.04], [6.76, 8.96, 8.54], [9.16, 9.23, 6.45], [2.67, 4.6, 9.02], [4.57, 3.35, 1.53], [9.47, 3.93, 9.42], [0.06, 9.56, 9.16], [8.48, 0.9, 8.59], [0.34, 4.99, 6.49], [4.12, 0.06, 9.05], [3.23, 5.74, 5.91]]}}, "density": {"method": "The volume that VASP's r²SCAN+rVV10 gave after the learned potential's quench.", "known_error": "It was 4% from the measured density (root mean square) in 45 oxide glasses and dense films.", "g_per_cm3": 5.42}, "thermal_conductivity": {"method": "Calculated by the harmonic theory of Allen and Feldman, in r²SCAN+rVV10 without spin, by our plane-wave PAW DFT code. That relaxed the cell's atoms again at its volume, to 0.003 eV/Å, and found its force constants by perturbation theory, at 500 eV and Γ. They were interpolated to 4×4×4 wavevectors, with the long-ranged forces of the Born charges. A mode's diffusivity sums its couplings to the others by the heat flux, and we gave that sum's delta function a Gaussian's standard deviation of 1.1 meV, which is four spacings of the lower half of the modes. The modes have Bose–Einstein statistics, and the structure is frozen at every temperature. Anharmonicity, the long free paths of sound waves, any electrons' heat and a film's interfaces are left out.", "known_error": "It usually reads low, and it failed its check on films. For about 55 bulk oxide glasses at room temperature, it gave a median 0.8 of the measured value, and 0.65 to 1.1 for eight in ten. About a quarter of those were measured as diffusivities, which we multiplied by our own heat capacities. For 19 oxide and nitride films the median was 0.8 too, but that range was 0.5 to 1.6, and it predicted the changes between one laboratory's films no better than assuming none. In–Zn and In–Ga–Zn oxides read 0.45 to 0.75, and no oxide of Hf or Zr could be checked. Other temperatures are nearly unchecked, and the cold values can be much lower still, as Si₃N₄'s was at 100 K.", "at_300_k_w_per_m_k": 0.856, "along_x_y_and_z_at_300_k_w_per_m_k": [0.825, 0.887, 0.858], "by_temperature_w_per_m_k": {"100 K": 0.481, "150 K": 0.633, "200 K": 0.735, "250 K": 0.806, "300 K": 0.856, "400 K": 0.918, "500 K": 0.953, "600 K": 0.973}}, "dielectric_response": {"method": "Perturbation theory in r²SCAN+rVV10 by our DFT code, on a shifted 2×2×2 mesh, with the ions' part from the harmonic modes at Γ. One soft mode can dominate that part in a cell.", "known_error": "These weren't themselves checked against measurements. In 356 oxide cells both constants were a median 2% above those of a method in VASP, whose static constant erred by about 25% against measured oxides. That one was 1.6 to 1.8 times too high for five of nine films with much La or Zr, and only 0.4 to 0.6 of the four highest measured constants, those of Nb₂O₅, SrTa₂O₆, LaLuO₃ and a bismuth borate.", "electronic_dielectric_constant": 3.77, "static_dielectric_constant": 12.4, "mean_born_charges_e": {"Ga": 2.93, "O": -2.0, "Sn": 3.98, "Zn": 2.12}}, "run_times": ["r²SCAN+rVV10 relaxation, perturbation theory with a field and Allen–Feldman sums in our DFT code (97 atoms): 522 s on 16 vCPUs (AMD EPYC)."]}